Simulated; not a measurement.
{"what": "The passage of one Ir atom through monolayer 1H-MoS₂ with two neighbouring S vacancies in the upper face.", "series": ["Metals through monolayer 1H-MoS₂ with two neighbouring S vacancies in the upper face (the metal changes)", "Ir through openings in monolayer 1H-MoS₂ (the opening changes)"], "method": "Plane-wave PAW DFT in our DFT code, with a smooth cutoff about 570 eV, Gaussian smearing of 0.01 eV, a dipole correction and a search for lower electronic states at each minimum and top. Structures, and every value that names no other method, are from r²SCAN+rVV10 on Γ alone, at its own lattice constant. The values of HSE06+rVV10, rev-vdW-DF2, RPBE are single points at those structures, and not their own minima or saddles. HSE06's rVV10 has our DFT code's own fitted damping. RPBE has no dispersion. Each value under energies includes the change that r²SCAN+rVV10 gave on a Γ-centred 3×3 k-mesh. The periodic cell is neutral, with one guest, and the sheet free-standing, with no substrate, metal film or field. Energies are static, with no zero-point or thermal terms, and with collinear spin and no spin–orbit coupling.", "search": "The learned potential PET-MAD-S 1.6 proposed the structures: it dropped the atom on up to ten spots of each face (or of one, where they're alike) and put it at 16 random places in the sheet, all within 2.3 Å of the defect's middle, and relaxed 14 ways through, of which 3 had their minima relaxed in DFT. The minima and tops given here were then relaxed in r²SCAN+rVV10, with every atom free and the cell fixed, the tops by a climbing elastic band. The atom was also dropped into the widest channel in r²SCAN+rVV10 itself. The path is the lowest over all those hops, which may be joined through copies by symmetry. Hops that looked far lower than the highest weren't climbed. No path was tried on which the atom stays behind in place of one of the sheet's, so a lower route may exist.", "lab_check": "The barriers are unchecked, as we found no measured one for a metal's passage through a known opening. Against related measurements, mostly on supported sheets or bulk crystals, r²SCAN+rVV10 missed two of our marks. Taking a top under the free atom's energy plus 0.3 eV as passable, it gave 4 of 5 reported outcomes (3 of them inferred with DFT's help), but not the only one that was blocked, Au at bilayer silica. For K on graphene it gave a binding 46% (0.46 eV) stronger, and a height just over 7% lower, than those on graphite, against marks of 25% and 7%. It met our marks on 6 bond lengths in graphene's holes (1.2% off on average; 4 are EXAFS fits of N-doped carbon powders) and on adatoms' sites and magnetism (5 of 6 right, but not Co's site).", "known_errors": "The search can miss a lower path or minimum. A second one, with other random starts and twice the effort, moved 5 of 58 random cases' barriers by over 0.1 eV: one down by 0.4 eV (53%), and four up by 8 to 14%. Another learned potential led DFT to a barrier over 0.1 eV lower in 2 of 27 (by 4 to 5%), and to such a deeper minimum in 1 of 28 (by 7% of its binding). Cells about twice as large moved 10 barriers by 0.05 eV on average (1.5% of their mean, but 45% of the smallest), and their binding energies by up to 7%, though the cases that depend most on the k-mesh weren't among them. In 4 cases VASP, on the same structures, differed by up to 0.02 eV in the barrier (at most 8%) and up to 0.13 eV in the binding energy (29% of that one).", "definitions": "A minimum counts if the guest has pulled none of the sheet's atoms from its place and lies within 3.1 Å of the defect's axis, or else only where no other was found. A landing is the lowest such one that an atom dropped from that side relaxed into, which can lie within the sheet, or at which the proposed paths stopped at over 2.1 Å from the middle on that side, if the way from there has the same top. A barrier is the path's top over that landing, so it leaves out the energy to get away again afterwards. The binding energy is the free atom's and the empty sheet's, less that of the deepest minimum that counts, which needn't lie on the path. A height is over the sheet's middle plane, as that lies about the atom. The solid metal is fcc Ir.", "empty_sheet": {"cell": "Mo27S52", "unstrained_lattice_constant_A": 3.172, "faces_are_alike": false, "widest_straight_channel_radius_to_the_nuclei_A": 1.65, "cell_moment_muB": {"r²SCAN+rVV10": 0.0, "HSE06+rVV10": 0.0, "rev-vdW-DF2": 0.0, "RPBE": 0.0}, "highest_filled_and_lowest_empty_level_from_the_upper_vacuum_eV": {"r²SCAN+rVV10": [-6.02, -4.98], "HSE06+rVV10": [-6.29, -4.82]}, "about": "This is the lowest form that was found from starts near the plain cut. One whose atoms have hopped to other sites could be lower.", "largest_move_as_the_opening_relaxed_A": 0.29}, "free_atom_moment_muB": {"r²SCAN+rVV10": 3.0, "HSE06+rVV10": 3.0, "rev-vdW-DF2": 3.0, "RPBE": 3.0}, "outcome": "The highest hop stays outside the sheet, on one face, so the crossing itself is easier than the barrier.", "energies": {"barrier_from_above_eV": {"r²SCAN+rVV10": 3.49, "HSE06+rVV10": 3.48, "rev-vdW-DF2": 3.44, "RPBE": 3.24}, "barrier_from_below_eV": {"r²SCAN+rVV10": 1.37, "HSE06+rVV10": 1.29, "rev-vdW-DF2": 1.34, "RPBE": 1.31}, "binding_energy_eV": {"r²SCAN+rVV10": 5.65, "HSE06+rVV10": 5.5, "rev-vdW-DF2": 5.88, "RPBE": 4.71}, "top_over_the_free_atom_eV": {"r²SCAN+rVV10": -2.15, "HSE06+rVV10": -2.03, "rev-vdW-DF2": -2.44, "RPBE": -1.47}, "deepest_minimum_over_the_solid_metal_eV": {"r²SCAN+rVV10": 1.94}, "top_over_the_solid_metal_eV": {"r²SCAN+rVV10": 5.43}, "deepest_minimum_over_an_adatom_on_the_perfect_sheet_eV": {"r²SCAN+rVV10": -2.45, "HSE06+rVV10": -2.48, "rev-vdW-DF2": -2.43, "RPBE": -2.27}, "top_over_an_adatom_on_the_perfect_sheet_eV": {"r²SCAN+rVV10": 1.05, "HSE06+rVV10": 1.0, "rev-vdW-DF2": 1.02, "RPBE": 0.98}}, "agreement": {"barrier_from_above": "The 4 functionals span 0.25 eV (7% of r²SCAN+rVV10's value), and agree on the sign.", "binding_energy": "The 4 functionals span 1.17 eV (21% of r²SCAN+rVV10's value), and agree on the sign.", "top_over_the_free_atom": "The 4 functionals span 0.97 eV (45% of r²SCAN+rVV10's value), and agree on the sign."}, "rates": {"about": "log₁₀ of the passages a second of an atom at the upper landing, by Arrhenius's law with an assumed, and not calculated, attempt frequency of 10¹³ per second. It leaves out getting away on the far side, and the atom's leaving by easier ways.", "at_100_C": {"r²SCAN+rVV10": -34.1, "HSE06+rVV10": -34.0, "rev-vdW-DF2": -33.5, "RPBE": -30.8, "spread_in_decades": 3.4}, "at_400_C": {"r²SCAN+rVV10": -13.1, "HSE06+rVV10": -13.1, "rev-vdW-DF2": -12.8, "RPBE": -11.3, "spread_in_decades": 1.9}}, "landing_from_above": {"height_A": 1.82, "nearest_neighbours_A": {"Mo": [2.44, 2.57, 2.81], "S": [2.55]}, "guest_hirshfeld_moment_muB": 0.69, "guest_bader_charge_e": -0.27, "largest_move_of_a_sheet_atom_A": 0.15, "cell_moment_muB": {"r²SCAN+rVV10": 1.0, "HSE06+rVV10": 1.0, "rev-vdW-DF2": 1.0, "RPBE": 1.0}, "highest_filled_and_lowest_empty_level_from_the_upper_vacuum_eV": {"r²SCAN+rVV10": [-5.63, -5.09], "HSE06+rVV10": [-5.91, -4.72]}}, "landing_from_below": {"height_A": -2.65, "nearest_neighbours_A": {"S": [2.21, 2.22, 2.26], "Mo": [2.66]}, "guest_hirshfeld_moment_muB": 0.56, "guest_bader_charge_e": 0.21, "largest_move_of_a_sheet_atom_A": 0.24, "cell_moment_muB": {"r²SCAN+rVV10": 1.0, "HSE06+rVV10": 1.0, "rev-vdW-DF2": 1.0, "RPBE": 1.0}, "highest_filled_and_lowest_empty_level_from_the_upper_vacuum_eV": {"r²SCAN+rVV10": [-5.93, -5.38], "HSE06+rVV10": [-6.18, -5.11]}}, "top_of_the_path": {"height_A": -2.93, "nearest_neighbours_A": {"S": [2.2, 2.2], "Mo": [3.08]}, "guest_hirshfeld_moment_muB": 1.26, "guest_bader_charge_e": 0.27, "largest_move_of_a_sheet_atom_A": 0.11, "cell_moment_muB": {"r²SCAN+rVV10": 1.0, "HSE06+rVV10": 1.0, "rev-vdW-DF2": 1.0, "RPBE": 1.0}, "highest_filled_and_lowest_empty_level_from_the_upper_vacuum_eV": {"r²SCAN+rVV10": [-5.41, -5.04], "HSE06+rVV10": [-5.73, -4.8]}, "energy_of_bending_the_sheet_alone_eV": 0.18}, "path": {"about": "From above to below, in r²SCAN+rVV10, without the finer mesh. Energies count from the landing from above, and the images' include the smearing's entropy.", "steps": [{"minimum_eV": 0.0, "height_A": 1.82, "nearest_neighbours_A": {"Mo": [2.44, 2.57, 2.81], "S": [2.55]}}, {"hop": "climbed", "top_eV": 2.74, "images_height_A": [1.82, 1.4, 0.98, 0.81, 0.69, 0.39, -0.09, -0.39, -0.44], "images_eV": [0.0, 0.76, 2.0, 1.8, 2.36, 2.74, 2.25, 1.61, 1.81], "images_cell_moment_muB": [1.0, 1.0, 1.0, 1.0, 1.0, 1.0, 1.0, 1.0, 1.0], "its_dips_relaxed": [{"minimum_eV": 1.76, "height_A": 0.77, "nearest_neighbours_A": {"S": [2.26, 2.54], "Mo": [2.39, 2.6, 2.69]}}, {"minimum_eV": 1.6, "height_A": -0.4, "nearest_neighbours_A": {"S": [2.26, 2.32, 2.47, 2.47], "Mo": [2.49, 2.63, 2.79, 3.04]}}]}, {"minimum_eV": 1.81, "height_A": -0.44, "nearest_neighbours_A": {"S": [2.27, 2.33, 2.41, 2.46], "Mo": [2.47, 2.59, 2.8, 2.98]}}, {"hop": "climbed", "top_eV": 3.1, "images_height_A": [-0.44, -0.41, -0.92, -1.02, -1.02, -0.96, -1.48, -2.13, -2.63], "images_eV": [1.81, 1.62, 2.05, 2.22, 2.22, 2.06, 2.44, 3.1, 2.41], "images_cell_moment_muB": [1.0, 1.0, 1.0, 1.0, 1.0, 1.0, 1.0, 1.0, 1.0], "its_dips_relaxed": [{"minimum_eV": 1.6, "height_A": -0.4, "nearest_neighbours_A": {"S": [2.26, 2.32, 2.47, 2.47], "Mo": [2.49, 2.63, 2.79, 3.04]}}, {"minimum_eV": 1.6, "height_A": -0.4, "nearest_neighbours_A": {"S": [2.26, 2.32, 2.47, 2.47], "Mo": [2.49, 2.63, 2.79, 3.04]}}]}, {"minimum_eV": 2.41, "height_A": -2.63, "nearest_neighbours_A": {"S": [2.18, 2.25, 2.25], "Mo": [2.63]}}, {"hop": "climbed", "top_eV": 3.48, "images_height_A": [-2.63, -2.82, -2.93, -2.7, -2.29], "images_eV": [2.41, 2.88, 3.48, 3.31, 2.94], "images_cell_moment_muB": [1.0, 1.0, 1.0, 1.0, 1.0]}, {"minimum_eV": 2.94, "height_A": -2.29, "nearest_neighbours_A": {"S": [2.18, 2.19, 2.2], "Mo": [2.82, 2.87, 2.91]}}, {"hop": "climbed", "top_eV": 3.35, "images_height_A": [-2.29, -2.74, -2.85, -2.74, -2.65], "images_eV": [2.94, 3.35, 3.06, 2.41, 2.11], "images_cell_moment_muB": [1.0, 1.0, 1.0, 1.0, 1.0]}, {"minimum_eV": 2.11, "height_A": -2.65, "nearest_neighbours_A": {"S": [2.21, 2.22, 2.26], "Mo": [2.66]}}], "crosses_this_far_from_the_axis_A": 1.4, "higher_paths_tops_eV": [3.58, 4.15, 4.43]}, "structures": {"about": "Cartesian positions in Å, from r²SCAN+rVV10, of the guest and of 24 of the sheet's atoms about its way.", "cell": [[14.276, 8.242, 0.0], [-14.276, 8.242, 0.0], [0.0, 0.0, 17.0]], "empty": ["Mo 2.29 -0.49 -0.14", "S 3.82 -1.36 1.50", "S 3.97 -1.36 -1.61", "S -3.85 1.38 1.53", "S -3.96 1.39 -1.58", "Mo -0.72 -0.41 -0.17", "S 0.77 -1.40 -1.71", "Mo -2.32 2.27 -0.09", "S -0.82 1.36 -1.71", "S -2.33 4.05 1.52", "Mo 0.72 2.22 -0.14", "S 2.13 1.23 1.49", "S 2.38 1.37 -1.64", "S 0.73 3.99 1.50", "S 0.81 4.11 -1.61", "Mo 3.91 2.26 0.03", "Mo -2.32 -3.16 -0.01", "S -0.73 -4.03 1.53", "S -0.78 -4.13 -1.58", "Mo 0.80 -3.15 -0.09", "S 2.34 -4.04 1.52", "Mo -3.89 -0.43 -0.01", "S -2.17 -1.25 1.49", "S -2.34 -1.35 -1.62"], "landing_from_above": ["Ir -0.50 0.97 1.66", "Mo 2.29 -0.53 -0.15", "S 3.82 -1.39 1.50", "S 3.99 -1.36 -1.61", "S -3.88 1.38 1.56", "S -3.97 1.39 -1.56", "Mo -0.69 -0.50 -0.28", "S 0.84 -1.43 -1.81", "Mo -2.34 2.25 -0.04", "S -0.83 1.37 -1.72", "S -2.33 4.05 1.55", "Mo 0.76 2.26 -0.18", "S 2.05 1.18 1.51", "S 2.42 1.35 -1.64", "S 0.75 4.02 1.47", "S 0.79 4.17 -1.63", "Mo 3.91 2.25 0.04", "Mo -2.32 -3.16 -0.02", "S -0.70 -4.00 1.50", "S -0.80 -4.14 -1.61", "Mo 0.82 -3.15 -0.16", "S 2.33 -4.03 1.48", "Mo -3.92 -0.42 -0.01", "S -2.15 -1.20 1.48", "S -2.41 -1.40 -1.67"], "landing_from_below": ["Ir 0.86 2.35 -2.80", "Mo 2.32 -0.51 -0.17", "S 3.83 -1.37 1.50", "S 4.00 -1.40 -1.61", "S -3.85 1.39 1.53", "S -3.99 1.40 -1.57", "Mo -0.72 -0.41 -0.20", "S 0.78 -1.41 -1.71", "Mo -2.34 2.30 -0.10", "S -0.89 1.34 -1.78", "S -2.34 4.05 1.51", "Mo 0.71 2.15 -0.15", "S 2.15 1.22 1.45", "S 2.50 1.29 -1.73", "S 0.71 3.94 1.42", "S 0.78 4.29 -1.77", "Mo 3.93 2.27 0.01", "Mo -2.32 -3.16 -0.01", "S -0.72 -4.02 1.54", "S -0.78 -4.13 -1.57", "Mo 0.81 -3.14 -0.09", "S 2.34 -4.04 1.53", "Mo -3.90 -0.42 -0.01", "S -2.16 -1.24 1.48", "S -2.36 -1.36 -1.63"], "top_of_the_path": ["Ir 0.27 0.15 -3.06", "Mo 2.33 -0.48 -0.15", "S 3.83 -1.36 1.50", "S 4.00 -1.38 -1.61", "S -3.87 1.37 1.53", "S -3.99 1.41 -1.59", "Mo -0.75 -0.43 -0.21", "S 0.86 -1.45 -1.68", "Mo -2.38 2.30 -0.09", "S -0.83 1.47 -1.68", "S -2.35 4.05 1.53", "Mo 0.75 2.26 -0.15", "S 2.16 1.25 1.48", "S 2.36 1.36 -1.69", "S 0.73 4.00 1.50", "S 0.80 4.15 -1.61", "Mo 3.91 2.26 0.00", "Mo -2.32 -3.16 -0.03", "S -0.74 -4.03 1.53", "S -0.78 -4.16 -1.59", "Mo 0.80 -3.21 -0.09", "S 2.34 -4.06 1.53", "Mo -3.89 -0.43 -0.03", "S -2.15 -1.24 1.47", "S -2.34 -1.35 -1.67"]}, "run_times": ["relaxation with r²SCAN+rVV10 in our DFT code (3 atoms): 6 s on 8 vCPUs (AMD EPYC).", "starting structures, relaxed by the learned potential PET-MAD-S 1.6 (79 atoms): 52 s on 4 vCPUs (AMD EPYC).", "r²SCAN+rVV10 relaxations in our DFT code, with searches for lower electronic states, 37 runs (79 to 80 atoms): 93 to 1,002 s each on 16 vCPUs (AMD EPYC, Intel Xeon).", "a search for resting places and paths, by the learned potential PET-MAD-S 1.6 (80 atoms): 2,002 s on 8 vCPUs (AMD EPYC).", "r²SCAN+rVV10 climbing elastic band in our DFT code, with a search for lower electronic states at its top, 9 runs (80 atoms): 1,462 to 6,146 s each on 16 vCPUs (AMD EPYC, Intel Xeon).", "single points in our DFT code, with searches for lower electronic states, by r²SCAN+rVV10, rev-vdW-DF2, RPBE, 5 runs (1 to 80 atoms): 139 to 1,648 s each on 16 vCPUs (AMD EPYC, Intel Xeon).", "HSE06+rVV10 single point in our DFT code, started from r²SCAN+rVV10's, with searches for lower electronic states, 5 runs (1 to 80 atoms): 32 to 67 s each on one H200.", "single points in our DFT code, with searches for lower electronic states, by r²SCAN+rVV10 (79 atoms): 260 s on 16 vCPUs (Intel Xeon).", "r²SCAN+rVV10 relaxation of the solid metal in our DFT code (1 atoms): 9 s on 8 vCPUs (AMD EPYC)."]}